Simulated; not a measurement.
{"material": "P-6m2 ZrTe(10-10) on I4/mmm TiAl₃(001)", "family": "joints between two conductors", "design": {"substrate": "TiAl3", "film": "ZrTe", "fit": 1}, "method": "One abrupt interface between two stoichiometric slabs in vacuum, at 0 K, with the film strained to the substrate. Indices are on the axes of each space group's standard setting. Each crystal was relaxed beforehand in r²SCAN+rVV10 in VASP. The learned potential PET-MAD ranked its faces and endings, and with D3 chose the arrangement, and but for magnetic metals and some other magnets set the film's thinning and inner displacements and each slab's far face, which DFT holds as they are. r²SCAN+rVV10 in our DFT code (PAW, 480 eV, dipole correction) relaxed up to 6 Å on each side of the interface, and the same atoms of each slab alone, for up to three pairs of endings. The values are those of the pair with the highest work of separation less the cost of its two cuts, which is the potential's less what the bare slabs gain in DFT.", "check_against_measurements": {"summary": "The works were compared with published values for 30 pairs. The 6 pairs of solid elements, whose values rest on estimated surface energies, were 0.27 J/m² off (root mean square), but the 24 of a metal on a carbide, nitride or boride, mostly measured as liquid drops and then raised by 28% (the median by which the solid metals' calculated surface energies exceed their liquids' measured surface tensions), were 1.3 J/m² too high on average, and their differences hardly beat predicting none (1.15 against 1.26 J/m²). The work functions of 41 faces, nearly all of elements, were 0.31 eV off, and 0.11 eV too low on average. Works between other compounds, and the distance, are unchecked. About a fifth of the library was added after this comparison: most of its magnets, ordered alloys and semimetals, every crystal of over 24 atoms, and those with Pr, Nd or a noble gas.", "properties": {"work of separation": {"bar": "missed, with an error in a change of 1.18 J/m², against a bar of 0.45 and 1.44 for predicting no change", "least_change_taken_as_resolved": "1.45 J/m²"}, "contact potential": {"bar": "missed, with an error in a change of 0.41 eV, against a bar of 0.30 and 0.82 for predicting no change", "least_change_taken_as_resolved": "0.45 eV"}}}, "warnings": ["Nothing tests how far the two crystals would react in time, or whether this interface could be grown. Other faces, endings or oxygen contents can give very different values."], "substrate": {"formula": "TiAl3", "space_group": "I4/mmm", "lattice_lengths_A": [3.816, 3.816, 8.548], "face": "(001)", "cells_in_the_ending": 1, "outer_planes_before_relaxing": "TiAl, Al₂ at 2.1 Å", "on_the_relaxed_bare_face": "each element's outermost atom lies at a depth of 0.0 Å for Al and 0.1 Å for Ti", "bare_work_function_eV": 4.35}, "film": {"formula": "ZrTe", "space_group": "P-6m2", "lattice_lengths_A": [3.785, 3.785, 3.873], "face": "(10-10)", "cells_in_the_ending": 1, "outer_planes_before_relaxing": "Te, Zr at 1.1 Å", "on_the_relaxed_bare_face": "each element's outermost atom lies at a depth of 0.0 Å for Te and 1.2 Å for Zr", "note": "The lattice lengths are the unstrained crystal's, and the bare levels the strained film's.", "bare_work_function_eV": 4.62}, "fit": "1 cell of ZrTe(10-10) on 1 of TiAl₃(001), with [0001] along [100], in 14.6 Å² and 20 atoms; the film is strained by +0.8% and −1.5% in the plane and +0.6% along its normal", "values": {"work_of_separation_J_per_m2": 1.99, "shortest_distance_across_A": 2.84, "contact_potential_eV": 0.27}, "standard_errors": {}, "definitions": {"work_of_separation_J_per_m2": "The energy to part the interface into two relaxed slabs, with the film still strained.", "shortest_distance_across_A": "The shortest distance between an atom of the substrate and one of the film.", "contact_potential_eV": "The film's work function less the substrate's, on the bare faces that join."}, "search": ["the learned potential PET-MAD, with D3's dispersion, relaxed 32 placings of 2 pairs of endings, and has a work of separation of 1.99 J/m² for this one", "TiAl₃ ends, before relaxing and in one cell of its face, in TiAl, Al₂ at 2.1 Å", "ZrTe ends, before relaxing and in one cell of its face, in Te, Zr at 1.1 Å"], "other_endings": ["in the same DFT with TiAl₃ ending in Al₂, TiAl at 2.1 Å, which ranks 1.11 J/m² behind: contact potential +0.38 eV and work of separation 0.85 J/m², with a bare work function of 4.24 eV for TiAl₃ and Te–Al nearest across (its joined cell's furthest atom, of Al, moved 0.18 Å)"], "bonding": "shortest distance across 2.84 Å (Te–Ti, the film's atom first); contacts within 1.17 times their covalent radii and 0.7 Å of both atoms' shortest: Te–Ti 13.7 per nm² at 2.84 Å", "structure": {"cell_A": [[3.816, 0.0, 0.0], [0.0, 3.816, 0.0], [0.0, 0.0, 38.4]], "symbols": "Al Al Ti Al Al Al Ti Al Al Al Ti Al Zr Te Zr Te Zr Te Zr Te", "substrate_atoms": 12, "positions_from_the_learned_potential_A": [[1.91, 0.0, 7.48], [0.0, 1.91, 7.48], [0.0, 3.81, 9.52], [1.91, 1.91, 9.58], [3.82, 1.91, 11.67], [1.91, 0.0, 11.67], [1.91, 1.91, 13.8], [3.82, 3.82, 13.76], [1.91, 3.81, 15.9], [3.82, 1.91, 15.9], [0.0, 3.81, 18.11], [1.91, 1.9, 17.85], [3.81, 3.81, 30.92], [1.91, 1.9, 30.13], [3.82, 1.9, 27.91], [1.91, 3.8, 26.8], [3.82, 3.81, 24.6], [1.91, 1.9, 23.53], [0.0, 1.9, 21.34], [1.91, 3.81, 20.22]], "relaxed_positions_A": [[1.91, 0.0, 7.48], [0.0, 1.91, 7.48], [0.0, 3.81, 9.52], [1.91, 1.91, 9.58], [3.82, 1.91, 11.67], [1.91, 0.0, 11.67], [1.91, 1.91, 13.8], [3.82, 3.81, 13.77], [1.91, 3.81, 15.9], [3.82, 1.9, 15.9], [-0.0, 3.81, 18.12], [1.91, 1.9, 17.85], [3.81, 3.82, 30.92], [1.91, 1.91, 30.13], [3.82, 1.9, 27.91], [1.91, 3.81, 26.8], [3.82, 3.81, 24.61], [1.91, 1.9, 23.52], [-0.0, 1.9, 21.32], [1.91, 3.81, 20.23]], "largest_force_eV_per_A": 0.014}, "run_times": ["structure search with the learned potential PET-MAD and D3 (20 atoms): 67 s on 16 vCPUs (AMD EPYC).", "r²SCAN+rVV10 relaxation of a slab in our DFT code, 4 runs (12 to 20 atoms): 15 to 32 s each on 16 vCPUs (AMD EPYC, Intel Xeon).", "r²SCAN+rVV10 single point of a slab in our DFT code, 4 runs (12 to 20 atoms): 4 to 20 s each on 16 vCPUs (AMD EPYC).", "r²SCAN+rVV10 relaxation of a slab in our DFT code (8 atoms): 22 s on 16 vCPUs (AMD EPYC).", "r²SCAN+rVV10 single point of a slab in our DFT code (8 atoms): 16 s on 16 vCPUs (AMD EPYC)."]}